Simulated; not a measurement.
{"formula": "In2Ta3Cl9", "space_group": "C2/m", "property": "refractive index and optical absorption", "method": {"name": "r²SCAN+rVV10 by independent particles, moved to HSE06's gap, without excitons, local fields, phonons or spin–orbit coupling", "program": "dft", "known_error": "In our tests on 54 crystals with direct gaps over 1.2 eV, it missed the refractive index measured below the gap by 3% on average, while Abbe numbers were about a quarter too high, and absorption near the edge was often only half the measured."}, "notes": ["The onsets share the error of HSE06's gap. We have no test on such crystals, and in our tests on other compounds of early transition metals HSE06 was usually wider than the measured gap, mostly an edge of absorption, by 0.4 to 1.0 eV.", "The remaining notes are on the crystal's structure and ground state.", "The gap of a halide in r²SCAN+rVV10 is typically 25 to 35% too narrow, by our tests.", "With spin–orbit coupling a gap in r²SCAN+rVV10 is usually too narrow, so it needn't be nearer the real one than the gap without."], "caution": "Some of these results are doubtful; see the notes after them.", "structure": {"cell": {"a": 11.067, "b": 14.834, "c": 9.483, "beta": 117.2}, "sites": [["In", "8j", 0.1007, 0.1477, 0.34], ["Ta", "4i", 0.3992, 0, 0.1345], ["Ta", "8j", 0.1274, 0.4035, 0.1417], ["Cl", "4g", 0, 0.2686, 0], ["Cl", "4i", 0.1908, 0, 0.6609], ["Cl", "4i", 0.2698, 0, 0.3022], ["Cl", "8j", 0.033, 0.3838, 0.3294], ["Cl", "8j", 0.2096, 0.2218, 0.6745], ["Cl", "8j", 0.2288, 0.1163, 0.9908]], "relaxed_in": "r²SCAN+rVV10", "starting_structure": "a calculated one from the Materials Project"}, "values": {"refractive_index_at_long_wavelengths": 2.5, "electronic_permittivity": 6.25, "refractive_index_at_589_nm": 2.87, "refractive_index_at_589_nm_by_polarisation": {"at 46° from a": 2.49, "along b": 3.04, "at 18° from c": 3.14}, "birefringence_at_long_wavelengths": 0.016, "birefringence_at_589_nm": 0.653, "abbe_number": null, "onset_of_direct_absorption_at_1_per_μm_eV": 1.82, "onset_above_band_gap_eV": 0.15, "onset_of_direct_absorption_at_10_per_μm_eV": 1.91, "direct_absorption_at_589_nm_per_μm": 45, "efficiency_of_an_ideal_solar_cell_0.5_μm_thick_by_direct_absorption_percent": 18.1}, "ground_state": {"method": "r²SCAN+rVV10", "program": "dft", "energy_above_hull_meV_per_atom": 0, "magnetic_order": "none"}, "notes_on_the_results": {"notes": ["Every transition is moved up by 0.42 eV, which makes the least direct gap 1.82 eV, as in HSE06. The band gap in HSE06 is 1.67 eV, and without phonons nothing is absorbed between the two.", "The transition across r²SCAN+rVV10's least direct gap, at Γ, is weak: its Kane energy 2|p|²/m is 0.52 eV, as a mean over polarisations. That is summed over the 2 transitions within about 0.03 eV of the lowest. The first transition at that point whose mean Kane energy is 1 eV or more lies 0.08 eV higher. But absorption is strong just above that gap, so the transition across the least direct gap doesn't describe the edge.", "The polarisations' onsets lie close together: their spread, from where one reaches 1 per μm to where all do, is 0.03 eV.", "Up to 9 eV, the mean ε₂, smoothed, has peaks of 8.4 at 2.1 eV, 5.6 at 3.5 eV and 7.9 at 5.9 eV.", "Light of 589 nm lies above the direct gap, so the index there is the real part of a complex one, which we haven't tested and which can change fast with the wavelength. The mean index doesn't rise from 656 nm to 486, where it is 3.66 and 2.25, so it has no Abbe number.", "Sunlight (AM1.5G) offers 23.3 mA/cm² above the band gap of 1.67 eV, of which a film 500 nm thick on a mirror, with no reflection at its front, absorbs 14.4 by direct transitions. With only the radiative loss of a perfect absorber with that gap, a film's efficiency would be 18.1%.", "Spin–orbit coupling, which is left out, narrows the least direct gap by 0.11 eV, and may move the onsets by as much."]}, "run_times": {"this_property": ["HSE06 single point with band energies (28 atoms, 3×3×3 k-mesh, bands at 7 k-points): 72 s on 32 vCPUs (AMD EPYC).", "r²SCAN+rVV10 single point with independent-particle optics, 2 runs (28 atoms, 3×3×3 k-mesh): 27 s (1 k-point for the optics, 72 empty bands) and 7.3 min (156 empty bands) on 16 vCPUs (AMD EPYC).", "Together these used 2.7 vCPU-hours."]}}